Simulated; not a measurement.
{"material": "amorphous SiO₂/largely crystalline HfO₂ with an oxide layer of 75% Ag and 25% Mo", "family": "dipole layers between amorphous silica and largely crystalline hafnia", "design": {"dopant": "Mo", "codopant": "Ag", "share": 75}, "added_cations_1e14_per_cm2": {"Ag": 5.44, "Mo": 1.81}, "method": "Learned potentials made this structure. NEP89 quenched the two films, and PET-MAD relaxed them, and then, with every mass set to 25 u, melted the middle of the stack at 5000 K, held it at 3200 K for 4.5 ps, cooled it to 1400 K in 9 ps and then to 100 K, and relaxed it. r²SCAN at 500 eV (PAW, Γ point, dipole correction) then relaxed it for up to 12 steps, towards 0.12 eV/Å. Atoms tagged 0 stayed where the potentials put them, and those tagged 2 moved as one body. The undoped stacks' and crystalline oxides' values were calculated beforehand in the DFT code, with the same PAW files. A threshold shift is the vacuum step of a blank, which is the same stack with a layer of HfO₂, less this stack's.", "check_against_measurements": "This method missed its check: for six elements, differences between mean shifts were 0.32 V off, where 0.25 was allowed and predicting no change gives 0.44. That supports a large change's direction, and not its size. The other quantities are unchecked. No measured shift was compared for Ag. No measured shift was compared for Mo.", "limits": "There is no silicon channel, gate metal or fixed charge, and the layer was put at the interface by hand. The potentials have no explicit long-range electrostatics. PET-MAD's energies favour large dipoles more than r²SCAN's do, so it probably exaggerates differences between layers. The slab's free faces can set its gap. The melt's height is fixed by an assumed volume for each oxide, which the added thickness mostly repeats.", "note": "This is one small glass. Its step scatters from glass to glass by 0.6 to 1.2 V, depending on the layer, so only the mean of many is a prediction. A state's shares are as the DFT code divides it among the atoms, and another division would give other shares.", "zero_of_the_shifts": "The blank only adds HfO₂ to HfO₂, which should shift nothing, yet its vacuum step lies 0.26 ± 0.05 V from that of the stack with no layer, for an unknown cause. So the zero of these shifts is unsure by about that much, and those from the blank were mostly more negative than the measured ones.", "threshold_shift_of_all_cells_V": {"mean": -0.892, "standard_error": 0.084, "cells": 124, "mean_from_the_stack_with_no_layer": -0.617}, "r2SCAN": {"vacuum_step_hafnia_less_silica_eV": -1.076, "slab_gap_eV": 1.864, "highest_filled_state_shares": {"Si": 0.01, "O": 0.38, "Hf": 0.01, "Ag": 0.58, "Mo": 0.02}, "lowest_empty_state_shares": {"Si": 0.0, "O": 0.37, "Hf": 0.05, "Ag": 0.06, "Mo": 0.52}, "threshold_shift_V": -0.946, "largest_force_left_eV_per_angstrom": 0.229, "dopants": {"Ag": {"effective_coordination_number": 3.29, "oxygen_bond_angstrom": 2.313, "share_of_its_oxygens_on_Si": 0.75, "share_of_its_oxygens_on_Hf": 0.25}, "Mo": {"effective_coordination_number": 4.07, "oxygen_bond_angstrom": 1.802, "share_of_its_oxygens_on_Si": 0.0, "share_of_its_oxygens_on_Hf": 0.67}}, "Si_O_Si_bridges": 44, "oxygens_on_one_Si": 9, "O_O_bonds": 0}, "structure_from_the_learned_potentials": {"cell_angstrom": [10.5, 10.5, 29.0], "elements": "Si O Si O Si O Si Si O O O Si O Si O O O Si O O O O Si O Si O O O O Si O O O O O O Si Si Si Si Si O O O O O Si O O O O O O O O O Si O O O Si Si O O O Si O Si O O Si Si O O Hf Hf O O Hf O Hf O O O O Hf Hf O Hf O Hf O O Hf O O O O O Hf O Hf O O O O Hf O O O O Hf O O Hf O O Hf Hf O O Hf O Hf Hf O Hf O O O Hf O O O Hf O O O O O O Hf Hf O Ag O Ag O Mo O O Ag Ag Ag O O O Mo Ag O O", "tags": "01010000111111011111110110011001001011101000011110000010000101001101001012122112212112211222111221112121111122121111221112221212122122122212122211111111111111111", "positions_angstrom": [[3.743, 9.258, 7.315], [5.5, 4.294, 10.44], [0.996, 9.025, 6.473], [3.192, 3.186, 10.758], [5.669, 6.847, 7.481], [3.729, 0.395, 7.528], [1.188, 6.043, 6.154], [9.689, 3.949, 5.922], [9.182, 10.443, 10.338], [2.384, 7.57, 16.311], [5.838, 4.687, 13.11], [9.993, 3.56, 11.178], [0.559, 8.354, 10.374], [2.419, 3.83, 12.04], [6.398, 7.084, 8.906], [4.614, 6.503, 11.716], [4.106, 5.32, 15.929], [3.045, 6.885, 12.55], [0.089, 4.542, 10.001], [0.918, 3.078, 11.926], [3.101, 8.367, 11.76], [2.351, 5.468, 11.982], [3.985, 4.706, 6.275], [9.063, 2.444, 10.41], [5.32, 1.0, 12.398], [5.349, 4.508, 5.349], [6.988, 3.467, 7.183], [9.13, 4.185, 12.361], [0.102, 8.841, 15.024], [10.188, 5.199, 8.588], [9.614, 4.097, 7.55], [1.446, 10.021, 13.001], [8.946, 6.193, 8.873], [3.477, 3.138, 6.514], [1.317, 7.359, 13.168], [4.702, 2.614, 8.595], [3.77, 6.932, 15.698], [9.608, 8.958, 10.862], [4.688, 2.934, 10.177], [4.295, 1.884, 7.211], [5.769, 5.341, 11.654], [2.595, 9.152, 6.166], [4.532, 5.652, 7.526], [8.241, 4.316, 5.217], [0.747, 9.041, 8.084], [3.702, 7.039, 14.05], [0.509, 8.728, 13.489], [8.322, 8.127, 10.391], [9.68, 8.934, 12.501], [8.18, 1.117, 6.179], [0.695, 7.567, 5.807], [9.844, 1.242, 8.188], [0.072, 10.287, 5.985], [0.232, 5.026, 5.336], [2.16, 10.297, 10.365], [2.716, 5.594, 5.75], [6.854, 4.629, 6.032], [5.634, 1.477, 6.398], [7.288, 1.22, 8.59], [6.368, 10.264, 12.517], [9.772, 1.103, 6.537], [8.773, 1.209, 9.395], [5.046, 8.304, 6.978], [3.22, 8.6, 8.708], [7.193, 5.993, 11.12], [7.726, 6.757, 9.792], [6.85, 6.189, 6.541], [1.727, 9.036, 9.391], [0.929, 5.877, 7.765], [10.278, 2.436, 5.738], [2.651, 9.921, 11.891], [7.044, 1.832, 7.094], [4.139, 8.283, 20.063], [3.044, 3.009, 21.77], [1.096, 9.057, 16.803], [1.795, 6.501, 23.357], [5.898, 4.756, 23.78], [3.798, 0.379, 12.462], [5.657, 8.181, 18.313], [0.648, 4.752, 23.783], [1.795, 3.003, 23.356], [2.144, 1.474, 18.799], [8.293, 3.003, 21.771], [4.231, 4.787, 20.187], [9.476, 1.194, 20.125], [9.707, 8.251, 22.252], [7.045, 3.004, 23.357], [4.299, 1.395, 20.142], [2.438, 2.047, 16.815], [0.651, 8.252, 23.777], [4.457, 8.255, 22.252], [5.572, 10.005, 21.967], [9.018, 4.722, 20.159], [5.548, 4.805, 17.564], [9.66, 9.993, 17.586], [0.65, 1.254, 23.779], [8.292, 6.507, 21.77], [6.993, 8.189, 19.915], [9.267, 3.202, 17.901], [8.362, 9.844, 19.545], [3.091, 4.757, 23.729], [8.381, 6.592, 19.591], [0.321, 6.5, 21.967], [4.09, 3.107, 18.048], [6.545, 3.383, 18.764], [1.262, 3.701, 16.668], [3.121, 10.097, 19.58], [9.901, 6.05, 17.975], [0.323, 3.004, 21.966], [3.042, 10.003, 21.769], [9.303, 1.159, 15.289], [9.708, 4.752, 22.253], [1.812, 4.791, 19.336], [7.041, 1.021, 19.615], [5.611, 1.514, 18.352], [3.983, 2.128, 15.718], [8.342, 1.257, 23.728], [1.794, 10.002, 23.354], [4.807, 3.597, 14.555], [4.63, 10.129, 18.225], [1.789, 8.926, 18.741], [9.708, 1.254, 22.253], [5.9, 1.254, 23.782], [7.044, 6.504, 23.355], [8.289, 2.804, 19.691], [3.092, 8.254, 23.727], [3.031, 6.344, 19.662], [3.092, 1.256, 23.722], [9.549, 8.211, 20.065], [8.339, 4.755, 23.725], [4.457, 4.755, 22.253], [9.432, 4.754, 15.554], [8.343, 8.254, 23.729], [8.292, 10.005, 21.771], [2.93, 3.157, 19.717], [5.571, 3.004, 21.968], [3.042, 6.504, 21.77], [5.9, 8.257, 23.779], [7.282, 9.378, 17.826], [0.319, 10.003, 21.967], [4.332, 6.469, 18.234], [4.46, 1.254, 22.251], [7.046, 10.004, 23.358], [5.571, 6.506, 21.965], [0.516, 1.674, 13.866], [6.964, 1.188, 16.804], [7.879, 3.511, 14.13], [1.801, 0.272, 16.267], [10.155, 4.512, 17.086], [3.057, 3.46, 13.457], [5.044, 7.865, 16.227], [5.761, 8.399, 11.655], [10.334, 5.764, 13.165], [8.322, 0.674, 13.181], [6.9, 6.249, 18.199], [7.787, 9.378, 15.215], [5.413, 1.701, 10.934], [8.319, 0.049, 16.34], [5.64, 9.062, 14.42], [5.669, 2.024, 13.575], [6.276, 3.975, 15.962]]}, "structure_after_r2SCAN": {"cell_angstrom": [10.5, 10.5, 29.0], "elements": "Si O Si O Si O Si Si O O O Si O Si O O O Si O O O O Si O Si O O O O Si O O O O O O Si Si Si Si Si O O O O O Si O O O O O O O O O Si O O O Si Si O O O Si O Si O O Si Si O O Hf Hf O O Hf O Hf O O O O Hf Hf O Hf O Hf O O Hf O O O O O Hf O Hf O O O O Hf O O O O Hf O O Hf O O Hf Hf O O Hf O Hf Hf O Hf O O O Hf O O O Hf O O O O O O Hf Hf O Ag O Ag O Mo O O Ag Ag Ag O O O Mo Ag O O", "tags": "01010000111111011111110110011001001011101000011110000010000101001101001012122112212112211222111221112121111122121111221112221212122122122212122211111111111111111", "positions_angstrom": [[3.743, 9.258, 7.315], [5.613, 4.032, 10.536], [0.996, 9.025, 6.473], [3.221, 2.999, 10.752], [5.669, 6.847, 7.481], [3.729, 0.395, 7.528], [1.188, 6.043, 6.154], [9.689, 3.949, 5.922], [9.182, 10.402, 10.304], [2.454, 6.991, 16.195], [5.85, 4.663, 13.116], [9.981, 3.519, 11.127], [0.548, 8.3, 10.327], [2.438, 3.685, 11.994], [6.398, 7.084, 8.906], [4.583, 6.326, 11.518], [4.3, 5.018, 15.68], [3.05, 6.729, 12.362], [0.088, 4.516, 9.984], [0.904, 2.989, 11.851], [3.148, 8.253, 11.61], [2.346, 5.297, 11.848], [3.985, 4.706, 6.275], [9.045, 2.409, 10.389], [5.39, 0.771, 12.219], [5.349, 4.508, 5.349], [6.988, 3.467, 7.183], [9.118, 4.128, 12.316], [0.223, 8.484, 14.92], [10.188, 5.199, 8.588], [9.614, 4.097, 7.55], [1.544, 9.878, 13.004], [8.946, 6.193, 8.873], [3.477, 3.138, 6.514], [1.362, 7.244, 12.917], [4.702, 2.614, 8.595], [3.88, 6.605, 15.468], [9.612, 8.924, 10.838], [4.716, 2.758, 10.182], [4.295, 1.884, 7.211], [5.788, 5.226, 11.621], [2.595, 9.152, 6.166], [4.532, 5.652, 7.526], [8.241, 4.316, 5.217], [0.747, 9.041, 8.084], [3.681, 6.785, 13.858], [0.588, 8.596, 13.372], [8.317, 8.087, 10.408], [9.742, 8.891, 12.458], [8.18, 1.117, 6.179], [0.695, 7.567, 5.807], [9.844, 1.242, 8.188], [0.072, 10.287, 5.985], [0.232, 5.026, 5.336], [2.149, 10.262, 10.375], [2.716, 5.594, 5.75], [6.854, 4.629, 6.032], [5.634, 1.477, 6.398], [7.288, 1.22, 8.59], [6.438, 10.05, 12.328], [9.772, 1.103, 6.537], [8.765, 1.174, 9.379], [5.046, 8.304, 6.978], [3.22, 8.6, 8.708], [7.192, 5.904, 11.072], [7.726, 6.729, 9.794], [6.85, 6.189, 6.541], [1.726, 9.012, 9.39], [0.929, 5.877, 7.765], [10.278, 2.436, 5.738], [2.698, 9.805, 11.863], [7.044, 1.832, 7.094], [4.535, 8.127, 19.558], [3.348, 2.792, 21.193], [1.172, 8.503, 16.704], [2.099, 6.284, 22.78], [6.202, 4.538, 23.204], [3.869, 0.217, 12.45], [5.914, 7.94, 17.88], [0.952, 4.534, 23.206], [2.099, 2.786, 22.78], [2.372, 1.194, 18.455], [8.597, 2.785, 21.194], [4.53, 4.499, 19.567], [9.762, 0.992, 19.566], [10.011, 8.034, 21.676], [7.349, 2.786, 22.78], [4.628, 1.102, 19.584], [2.656, 1.526, 16.432], [0.955, 8.034, 23.2], [4.761, 8.038, 21.675], [5.876, 9.788, 21.39], [9.35, 4.5, 19.596], [5.653, 4.572, 17.387], [9.906, 9.629, 17.281], [0.954, 1.036, 23.203], [8.596, 6.289, 21.193], [7.313, 7.986, 19.407], [9.505, 3.117, 17.357], [8.637, 9.618, 19.018], [3.395, 4.54, 23.152], [8.693, 6.367, 19.05], [0.625, 6.282, 21.39], [4.251, 2.802, 17.554], [6.742, 3.122, 18.399], [1.604, 3.279, 16.429], [3.432, 9.922, 19.045], [10.248, 5.982, 17.477], [0.627, 2.786, 21.389], [3.346, 9.785, 21.192], [9.776, 0.786, 15.116], [10.012, 4.534, 21.677], [2.002, 4.709, 18.81], [7.36, 0.765, 18.922], [5.863, 1.31, 17.709], [4.254, 1.607, 15.41], [8.646, 1.04, 23.151], [2.098, 9.784, 22.777], [4.912, 3.33, 14.389], [4.906, 9.906, 17.683], [2.147, 8.257, 18.602], [10.012, 1.037, 21.676], [6.204, 1.036, 23.205], [7.348, 6.287, 22.779], [8.552, 2.571, 19.138], [3.396, 8.036, 23.15], [3.054, 6.428, 19.085], [3.396, 1.038, 23.145], [9.859, 7.973, 19.53], [8.643, 4.537, 23.148], [4.761, 4.538, 21.676], [10.051, 4.56, 15.125], [8.647, 8.037, 23.152], [8.596, 9.788, 21.194], [3.117, 3.072, 19.181], [5.875, 2.787, 21.391], [3.346, 6.287, 21.193], [6.204, 8.039, 23.202], [7.547, 9.069, 17.251], [0.623, 9.785, 21.39], [4.526, 6.312, 17.838], [4.764, 1.036, 21.674], [7.35, 9.787, 22.781], [5.875, 6.288, 21.388], [0.192, 1.993, 13.68], [7.234, 0.872, 16.181], [7.973, 3.549, 14.137], [2.196, -0.421, 16.341], [10.61, 4.348, 16.73], [3.062, 3.294, 13.414], [5.139, 7.614, 15.851], [5.648, 8.316, 11.268], [10.324, 5.762, 12.999], [8.241, 0.81, 13.036], [7.104, 5.993, 17.778], [8.049, 9.146, 14.628], [5.364, 1.38, 10.717], [8.567, -0.333, 15.891], [5.776, 8.778, 14.123], [5.84, 1.927, 13.236], [6.385, 3.566, 15.794]]}, "run_times": ["melt and quench of 2 cells with the learned potential PET-MAD, 64 runs (161 atoms): 1,907 to 6,423 s each on 4 vCPUs (AMD EPYC, Intel Xeon).", "r²SCAN relaxation, 124 runs (161 atoms): 119 to 1,151 s each on 16 vCPUs (AMD EPYC, Intel Xeon).", "HSE06 single point, 4 runs (161 atoms): 482 to 932 s each on 16 vCPUs (AMD EPYC, Intel Xeon)."]}